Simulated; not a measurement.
{"formula": "Ba2V2OSe2F2", "space_group": "I4/mmm", "property": "band gap and magnetic moments under pressure", "method": {"name": "r²SCAN, from cells of slightly less and more volume with the shape and atoms relaxed, at 0 K", "program": "dft", "known_error": "In our tests of r²SCAN on nine mostly stiff crystals without moments, the gap's dE/d ln V was on average 1.0 eV from the measured one and its dE/dP 7 meV per GPa, though a soft crystal's error per GPa can be many times that, and those tests say nothing of a magnet's slopes."}, "notes": ["The remaining notes are on the crystal's structure and ground state.", "r²SCAN can choose the wrong magnetic order, or give one to a crystal that really has none."], "caution": "Some of these results are doubtful; see the notes after them.", "structure": {"cell": {"a": 4.222, "c": 19.277}, "sites": [["Ba", "4e", 0, 0, 0.1686], ["V", "4c", 0, 0.5, 0], ["O", "2a", 0, 0, 0], ["Se", "4e", 0, 0, 0.4113], ["F", "4d", 0, 0.5, 0.25]], "relaxed_in": "r²SCAN", "starting_structure": "a calculated one from the Open Quantum Materials Database"}, "values": {"gap_slope_with_pressure_meV_per_GPa": -27.2, "gap_slope_with_log_volume_eV": 1.85, "least_direct_gap_slope_with_log_volume_eV": -0.16, "log_moment_slope_with_log_volume": 0.19, "hydrostatic_bulk_modulus_GPa": 68.0}, "ground_state": {"method": "r²SCAN", "program": "dft", "energy_above_hull_meV_per_atom": 2, "band_gap_eV": 0.53, "magnetic_order": "antiferromagnetic"}, "notes_on_the_results": {"notes": ["With 2% less and more volume (steps of 0.02 in ln V), and the shape and atoms relaxed, in the same magnetic order, the pressure changes by +1.42 and −1.30 GPa, which is a bulk modulus of 68.0 GPa. Each 1% of volume changes a by 0.20% and c by 0.60%.", "The r²SCAN gap changes by −37 meV when squeezed and by +37 meV when stretched, so dE/d ln V is 1.85 eV and dE/dP is −27.2 meV per GPa.", "The least direct gap changes by +3 meV when squeezed and by −3 meV when stretched, so its dE/d ln V is −0.16 eV and its dE/dP is 2.4 meV per GPa.", "The integral of the spin density's size, which is 0.63 μB per atom, changes by −0.39% when squeezed and by +0.38% when stretched, so d ln m/d ln V is 0.19.", "A slope of under 1 eV in the volume is within the method's error, so even its sign is unsure.", "The remaining notes are on the crystal's structure and ground state.", "Without a U, the gap in r²SCAN of a compound with moments on an open d shell can be several times too narrow."]}, "run_times": {"this_property": ["r²SCAN relaxation in a fixed cell, 5 runs (9 atoms, 243 k-points, spin-polarised): from 11 s (1 step) to 22 s (4 steps) on 16 vCPUs (AMD EPYC), summing to 79 s.", "r²SCAN single point with band energies, 3 runs (9 atoms, 243 k-points, bands at 45 k-points, spin-polarised): 12 to 15 s each on 16 vCPUs (AMD EPYC), summing to 40 s.", "Together these used 32 vCPU-minutes."]}}